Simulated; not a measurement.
{"formula": "K2TiSi3O9·H2O", "space_group": "P2_12_12_1", "property": "refractive index and optical absorption", "method": {"name": "r²SCAN by independent particles, moved to HSE06's gap, without excitons, local fields, phonons or spin–orbit coupling", "program": "dft", "known_error": "In our tests on 54 crystals with direct gaps over 1.2 eV, it missed the refractive index measured below the gap by 3% on average, while Abbe numbers were about a quarter too high, and absorption near the edge was often only half the measured."}, "notes": ["The onsets share the error of HSE06's gap. In our tests on 35 oxides of early transition metals to which it gave over 4 eV, HSE06's gap was always wider than the measured one, mostly an edge of absorption, by 1.0 eV on average.", "Coordinates of k are in the reciprocal axes of the conventional cell.", "The remaining notes are on the crystal's structure and ground state.", "In a wide-gap oxide of Ti, V, Nb, Ta, Mo or W, the gap in r²SCAN is typically 0 to 15% below the measured edge of absorption, by our tests."], "values": {"refractive_index_at_long_wavelengths": 1.65, "electronic_permittivity": 2.72, "refractive_index_at_589_nm": 1.67, "refractive_index_at_589_nm_by_polarisation": {"along a": 1.66, "along b": 1.68, "along c": 1.67}, "birefringence_at_long_wavelengths": 0.023, "birefringence_at_589_nm": 0.025, "abbe_number": 39, "onset_of_direct_absorption_at_1_per_μm_eV": 5.4, "onset_above_band_gap_eV": 0.03, "onset_of_direct_absorption_at_10_per_μm_eV": 5.47, "direct_absorption_at_589_nm_per_μm": 0, "efficiency_of_an_ideal_solar_cell_0.5_μm_thick_by_direct_absorption_percent": 0.0}, "structure": {"cell": {"a": 7.14, "b": 9.902, "c": 12.958}, "sites": [["K", "4a", 0.1397, 0.2103, 0.3669], ["K", "4a", 0.2032, 0.066, 0.0784], ["Ti", "4a", 0.2393, 0.5452, 0.2897], ["H", "4a", 0.0314, 0.1527, 0.6195], ["H", "4a", 0.1677, 0.2711, 0.5966], ["Si", "4a", 0.0035, 0.1812, 0.827], ["Si", "4a", 0.0848, 0.859, 0.3329], ["Si", "4a", 0.2298, 0.4632, 0.0468], ["O", "4a", 0.0072, 0.4419, 0.261], ["O", "4a", 0.0157, 0.4036, 0.058], ["O", "4a", 0.0494, 0.3388, 0.8108], ["O", "4a", 0.0727, 0.699, 0.3128], ["O", "4a", 0.1053, 0.6175, 0.7703], ["O", "4a", 0.1256, 0.183, 0.5695], ["O", "4a", 0.1292, 0.6649, 0.5708], ["O", "4a", 0.1963, 0.096, 0.8508], ["O", "4a", 0.2255, 0.4841, 0.4328], ["O", "4a", 0.245, 0.4245, 0.6368]], "relaxed_in": "r²SCAN", "starting_structure": "a measured one from the Crystallography Open Database"}, "ground_state": {"method": "r²SCAN", "program": "dft", "energy_above_hull_meV_per_atom": 0, "magnetic_order": "none"}, "notes_on_the_results": {"notes": ["Every transition is moved up by 1.35 eV, which makes the least direct gap 5.40 eV, as in HSE06. The band gap in HSE06 is 5.37 eV, and without phonons nothing is absorbed between the two.", "The transition across r²SCAN's least direct gap, at a point near k = (0.42, 0.11, 0), is weak: its Kane energy 2|p|²/m is 0.19 eV, as a mean over polarisations (0.20 along a, 0.20 along b and 0.18 along c). Several states lie at each end, and the Kane energy is summed over those at one end. The first transition at that point whose mean Kane energy is 1 eV or more lies 0.53 eV higher. But absorption is strong just above that gap, so the transition across the least direct gap doesn't describe the edge.", "Up to 12 eV, the mean ε₂, smoothed by 0.1 eV, has peaks of 2.5 at 5.9 eV and 1.8 at 8.1 eV."]}, "run_times": {"this_property": ["HSE06 single point with band energies (72 atoms, 8 k-points, bands at 7 k-points): 94 s on 32 vCPUs (AMD EPYC).", "r²SCAN single point with independent-particle optics (72 atoms, 24 k-points, 429 bands, k·p interpolation between the k-points): 89 s on 16 vCPUs (AMD EPYC).", "r²SCAN single point with independent-particle optics (72 atoms, 24 k-points, 1 k-point for the optics, 138 empty bands): 66 s on 16 vCPUs (AMD EPYC).", "Together these used 91 vCPU-minutes."]}}